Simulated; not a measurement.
{"formula": "NbS3", "space_group": "P-1", "property": "point defect", "of": {"defect": "O on S's site", "site": ["S", "2i", 0.3779, 0.3764, 0.1857]}, "method": {"name": "r²SCAN+rVV10 supercell at one k-point, searched from several starting structures in PBEsol, corrected for its size, and set against HSE06's band edges", "program": "VASP 6.6.1, with our DFT code for the band edges and the permittivity, and pydefect 0.10.1 for the correction", "known_error": "This sort of defect wasn't checked systematically, but donors' levels deeper than 0.1 eV were 0.4 eV from measured ones on average, and anion vacancies' 0.6 eV; formation energies were 0.5 eV off for Schottky and Frenkel pairs, nearly all in halides, and a like calculation of neutral oxygen vacancies was 0.8 eV off."}, "notes": ["O₂ is taken as no richer than at 1000 K and 1 bar, and all else is at 0 K."], "caution": "The crystal's structure or ground state is in some doubt; see the notes after the results.", "structure": {"cell": {"a": 4.995, "b": 6.755, "c": 9.184, "alpha": 90.07, "beta": 97.19, "gamma": 90.02}, "sites": [["Nb", "2i", 0.2137, 0.0973, 0.3447], ["Nb", "2i", 0.2166, 0.6492, 0.3537], ["S", "2i", 0.0244, 0.6229, 0.8127], ["S", "2i", 0.0352, 0.133, 0.837], ["S", "2i", 0.26, 0.3661, 0.544], ["S", "2i", 0.2651, 0.8856, 0.5633], ["S", "2i", 0.3661, 0.8678, 0.1564], ["S", "2i", 0.3779, 0.3764, 0.1857]], "relaxed_in": "r²SCAN+rVV10", "starting_structure": "a calculated one from the Materials Project"}, "values": {"host_band_gap_eV": 1.09, "stable_charges": [2, 1, 0, -1], "transition_levels": [{"charges": "+2/+1", "above_valence_band_eV": 0.34, "below_conduction_band_eV": 0.75}, {"charges": "+1/0", "above_valence_band_eV": 0.7, "below_conduction_band_eV": 0.4}, {"charges": "0/-1", "above_valence_band_eV": 0.92, "below_conduction_band_eV": 0.17}], "formation_energy_with_fermi_level_at_valence_band_top_eV": {"+2": 0.32, "+1": 0.65, "0": 1.35, "-1": 2.27, "-2": 3.7}, "formation_energy_with_fermi_level_in_mid_gap_eV": 1.2, "growth_for_these_energies": {"favours_the_defect": "most", "chemical_potentials_from_elements_at_0_K_eV": {"O": -2.59, "S": -0.01}, "in_equilibrium_with": ["solid NbS₄ (structure by analogy)", "solid Nb₂O₅ from the Materials Project"]}, "unpaired_electrons": {"+2": 0, "+1": 1, "0": 0, "-1": 1}}, "ground_state": {"method": "r²SCAN+rVV10", "program": "our DFT code", "energy_above_hull_meV_per_atom": 21, "magnetic_order": "none"}, "notes_on_the_results": {"notes": ["Charges from +2 to −2 were calculated, in a supercell of 64 atoms whose images lie 11.4 Å apart. There, at one mean-value k-point, away from Γ, VASP relaxed 20 defect structures with PBEsol, and then, with r²SCAN+rVV10, the best at each charge that the defect held. A relaxation stops, often at its first step in the second functional, once it is predicted to gain under 4 meV more in the first or 8 meV in the second, and that gain is counted. One that runs out of steps may have up to 50 meV left. The size correction (after Kumagai and Oba) uses a static permittivity of 6.5 to 13.2 by axis. Of three sites it is on the one that is lowest at a charge of 0, by 0.04 and 0.05 eV in PBEsol. Its other charges were started only there, and on another site its levels may differ. Of the six sites that S has, only three were calculated.", "Aligned by the mean electrostatic potential, HSE06's valence-band top lies 0.36 eV below r²SCAN+rVV10's, and its conduction-band bottom 0.28 eV above r²SCAN+rVV10's, whose gap is 0.45 eV with the supercell's settings. Unless it is said below, a deep level stays put while those edges move, so its depth changes by that edge's shift.", "At a charge of 0, it has 2 Nb at 2.00 Å, where S had 1 S at 2.01 Å (of which 1 S is now 2.59 Å away), and lies 0.7 Å off the site. At a charge of −1, with one unpaired electron and 69% of the atoms' spin on two Nb, it has 2 Nb at 2.00 Å, where S had 1 S at 2.01 Å (of which 1 S is now 2.65 Å away), and lies 0.7 Å off the site. At a charge of +1, with one unpaired electron and 66% of the atoms' spin on two Nb, it has 2 Nb at 2.01 Å, where S had 1 S at 2.01 Å (of which 1 S is now 2.48 Å away), and lies 0.7 Å off the site. At a charge of +2, it has 2 Nb at 2.01 Å, where S had 1 S at 2.01 Å (of which 1 S is now 2.49 Å away), and lies 0.7 Å off the site.", "At a charge of 0 the defect can capture a hole from the valence-band top, which frees 0.70 eV. Its luminescence isn't settled, since with the atoms held the charge of +1 didn't stay on the defect, so these numbers are only for information. The atoms then move, by 7.1 amu^½ Å in mass-weighted distance, and give 0.42 eV to phonons, so the emission peaks at 0.27 eV. By the forces that set off that motion, the phonons' mean energy is 19 meV, and so the Huang–Rhys factor is 22. That makes the band 0.21 eV wide at half its height in the cold, and 0.36 eV at 300 K. The two states' parabolas cross 0.04 eV up, which is the classical barrier to capture without light. Any error in HSE06's gap passes into these energies.", "At a charge of −2, where it isn't stable, the last carriers may be the band's own, which only so small a cell holds near the defect. The level (+2/+1) lies inside r²SCAN's own valence band, and would leave the gap if it moved with that edge to HSE06's. The level (0/−1) lies inside r²SCAN's own conduction band, and would leave the gap if it moved with that edge to HSE06's. The charge 0 is stable by only 0.11 eV, which is within this method's error, so it may not be stable at all. An electron that might trap itself beside it wasn't sought. Only the nearest neighbours are listed, so longer bonds may be left out.", "The remaining notes are on the crystal's structure and ground state.", "The crystal lies 21 meV per atom above another structure of this formula, one from the Materials Project in space group P2_1/m.", "In r²SCAN+rVV10, a gap as narrow as this crystal's is often half the real one, or less."]}, "run_times": {"this_property": ["Our DFT code, r²SCAN single point, 2 runs (16 atoms): 10 s (36 k-points) and 17 s (128 k-points) on 4 vCPUs.", "Our DFT code, r²SCAN single point with band energies, 2 runs (16 atoms, 84 k-points): 8 s (bands at 76 k-points) and 23 s (bands at 230 k-points) on 16 vCPUs.", "Our DFT code, r²SCAN single point with band energies, 3 runs (16 atoms): from 12 s (84 k-points, bands at 30 k-points) to 19 s (84 k-points, bands at 15 k-points) on 4 vCPUs, summing to 49 s.", "Our DFT code, HSE06 single point with band energies (16 atoms, 64 k-points, bands at 5 k-points): 87 s on 32 vCPUs (AMD EPYC).", "Our DFT code, r²SCAN DFPT Γ-point phonons, permittivity and Born charges with their ground state (16 atoms, 128 k-points, further k-points of its own for the field's response): 3.3 min on 16 vCPUs (AMD EPYC).", "pydefect, finite-size charge corrections, 21 runs: 2 to 3 s each on 4 vCPUs, summing to 43 s.", "Its runs, timed or not, include those on the perfect crystal, and any on an element, but not those behind its hull of competing phases."]}}